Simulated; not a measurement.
{"formula": "BiSnIrO6", "space_group": "P-31c", "property": "band gap", "method": {"name": "HSE06, without phonons or spin–orbit coupling", "program": "dft", "known_error": "In our one test on a magnet of a 4d or 5d metal HSE06's gap was about 2 eV wider than the measured one, and in 44 magnetic insulators of 3d metals it missed by 0.7 eV on average."}, "notes": ["The least direct gap is taken within one spin.", "Spin–orbit coupling, which is left out, may narrow or close this gap.", "In our tests on 266 insulators with bismuth, it took 0.45 eV off the gap in the median, and up to 1.7.", "HSE06's band edges were sought on its k-mesh, at points where the ground state's bands lie at or near their edges, and where its own levels pointed to a narrower gap. So a place that symmetry doesn't fix is usually taken from those bands, and is only rough.", "HSE06 with spin–orbit coupling isn't set up here for magnets.", "An atomic sphere holds only a third to three quarters of a 4d or 5d ion's spin.", "Coordinates of k are in the reciprocal axes of the conventional cell.", "The remaining notes are on the crystal's structure and ground state.", "Without a U, r²SCAN can turn an insulating oxide or halide with moments into a metal.", "The magnetic orders were compared without spin–orbit coupling, which is strong on Ir, and can change which is lowest.", "r²SCAN can give a metal moments that are too large, or that the real one lacks, and can choose the wrong order."], "caution": "Some of these results are doubtful; see the notes after them.", "structure": {"cell": {"a": 5.34, "c": 9.727}, "sites": [["Bi", "2b", 0, 0, 0], ["Sn", "2c", "1/3", "2/3", 0.25], ["Ir", "2d", "2/3", "1/3", 0.25], ["O", "12i", 0.0148, 0.3715, 0.6389]], "relaxed_in": "r²SCAN", "starting_structure": "a calculated one from the Alexandria database"}, "values": {"band_gap_eV": 0.41, "gap_type": "indirect, but nearly direct", "valence_top_at": "near k = (0.4, 0.2, 0)", "conduction_bottom_at": "M", "least_direct_gap_eV": 0.43, "least_direct_gap_at": "M", "band_gap_with_spin_orbit_eV": null, "sizes_of_the_largest_moments_within_atomic_spheres_μB": {"Ir": 0.89, "O": 0.11}}, "ground_state": {"method": "r²SCAN", "program": "dft", "energy_above_hull_meV_per_atom": 72, "band_gap_eV": 0.0, "band_gap_with_spin_orbit_eV": 0.0, "magnetic_order": "ferromagnetic"}, "notes_on_the_results": {"notes": ["At their nearest, the two edges' k-points lie 0.24 Å⁻¹ apart.", "Both edges belong to the minority spin.", "HSE06 can hold up moments and open a false gap in a compound of a 4d or 5d metal that is really a metal, as many ruthenates and molybdates are."]}, "run_times": {"this_property": ["HSE06 single point with band energies, 2 runs (18 atoms, 75 k-points, spin-polarised): 2.5 min (bands at 6 k-points) and 2.8 min (bands at 14 k-points) on 16 vCPUs (AMD EPYC).", "PBEsol+U single point, 4 runs (18 atoms, 12 k-points, spin-polarised): 19 to 49 s each on 4 vCPUs (AMD EPYC), summing to 2.3 min.", "PBEsol+U search for the lowest filling of the orbitals (18 atoms, 12 k-points, spin-polarised, light settings): 5.7 min on 4 vCPUs (AMD EPYC).", "PBEsol+U single point, 2 runs (18 atoms, 12 k-points, spin-polarised): 15 to 24 s each on 4 vCPUs (AMD EPYC).", "HSE06 single point with band energies (18 atoms, 75 k-points, bands at 14 k-points, spin-polarised): 50 min on 16 vCPUs (AMD EPYC).", "Together these used 15 vCPU-hours."]}}